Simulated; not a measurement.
{"material": "amorphous Sc₀.₉Hf₀.₁O₁.₅₅ on monolayer MoS₂", "family": "amorphous insulators on monolayer channels", "design": {"channel": "MoS2", "host": "Sc", "guest": "Hf", "share": 0.1, "nitrogen": 0}, "what": "one periodic stack of amorphous Sc₀.₉Hf₀.₁O₁.₅₅ and monolayer MoS₂, with two interfaces", "formula": "Hf5Mo12Sc42H8O77S24", "method": "A stack is periodic, with one perfect trigonal prismatic sheet of 12 formula units between the two faces of a film of the insulator. The film was melted and quenched alone by the learned potential PET-MAD, with every mass set to 25 u, and four hydrogens on each face, which extra anions balance (two H₂O in an oxide). Restraints kept it within 21 Å, the anions apart, and each hydrogen on an anion near its face. That potential, with D3's dispersion, laid the sheet on the film and set the stack's height. Then r²SCAN+rVV10 relaxed its atoms for up to about eight steps at Γ, and r²SCAN at one other k-point lined up the sheet and the film's middle by the potentials at their atoms. The insulator's edges are medians over 6 cells of the glass alone, which PET-MAD quenched and r²SCAN relaxed. They are from PBE0 with 1/ε∞ of exact exchange, in one snapshot of PET-MAD's zero-point and 300 K vibrations. The sheet is cut from the 2H crystal, as r²SCAN+rVV10 relaxes that. Its edges are the free sheet's in HSE06, each moved as spin–orbit coupling moves r²SCAN's. The code is our DFT code, but for the crystal, the spin–orbit shifts and the glass's ε∞, which are VASP's.", "check_against_measurements": {"summary": "This method failed its check, against 20 barriers for holes by photoemission on MoS₂ and WS₂ of one or more layers. A change of insulator was 1.31 eV off (root mean square), where 0.5 was allowed and predicting no change gives 1.28. The values were 1.0 eV off, and the worst, one each of TiO₂ and ZnO, 2.5 eV. Three changes of channel on silica were 0.95 eV off, against 0.57. Six conduction edges by internal photoemission were from 0.4 eV too low to 1.4 eV too high. These figures are from before hydrogen was tethered to the anions in the melt. The channel's gap, which the barrier for electrons subtracts, is unchecked, as are the density, the permittivity and the bonds.", "properties": {}}, "caveats": ["The barriers rest on the dipoles of the film's faces, which the potential and the assumed amount of hydrogen set, and the standard errors leave that out. The potential feels no long-range field, and nothing keeps a film unpolarised. So a stack's barriers are for the film's middle, between faces whose own can differ by 2 eV. An insulator that is grown on a sheet may meet it quite differently, and its screening of the sheet's gap isn't included.", "A stack has a gap if r²SCAN gives it over 0.3 eV at its one k-point. The others are averaged in, and the mean is unsound if they are the majority.", "By our own rule, a cell is partly crystallised if its cations' strongest Bragg peak is over half a perfect crystal's. Glassy ones have 0.15 to 0.4 of it, and some lie between.", "The hybrid's gaps of these glasses can miss those of real films by about 2 eV either way. Silica's is 9.9 eV against a measured 8.9 (Afanas'ev and Stesmans, 2000).", "The quick quench leaves defects in some films, such as molecules of water, or silicon with under four anions."], "this_stack": {"electron_barrier_ev": 2.872, "hole_barrier_ev": 0.887, "r2scan_gap_at_one_k_point_ev": 1.833}, "mean_of_all_stacks": {"electron_barrier_ev": 2.946, "hole_barrier_ev": 0.813, "percent_with_a_gap": 100.0}, "partly_crystallised": false, "strongest_bragg_peak_of_the_cations": 0.277, "closest_pair_across_without_hydrogen": {"atoms": "S–O", "angstrom": 2.79}, "hydrogens_on_no_anion": 0, "oxygens_with_two_or_more_hydrogens": 0, "quench_ps": 14.1, "structure_from_learned_potential": {"lattice_angstrom": [[11.0, 0.0, 0.0], [-5.5, 9.526, 0.0], [0.0, 0.0, 23.303]], "sites_fractional": [["Mo", 0.1339, 0.6699, 0.0648], ["S", 0.8011, 0.3373, 0.9985], ["S", 0.8017, 0.3355, 0.1322], ["Mo", 0.3015, 0.0027, 0.0646], ["S", 0.9662, 0.6686, 0.9982], ["S", 0.9683, 0.6709, 0.132], ["Mo", 0.1331, 0.1685, 0.064], ["S", 0.8001, 0.8371, 0.0006], ["S", 0.8039, 0.8396, 0.1334], ["Mo", 0.3013, 0.5033, 0.0663], ["S", 0.9665, 0.1695, 0.9979], ["S", 0.9692, 0.1724, 0.1308], ["Mo", 0.4687, 0.8363, 0.0662], ["S", 0.1359, 0.5035, 0.9985], ["S", 0.1326, 0.5039, 0.1314], ["Mo", 0.4693, 0.3353, 0.0658], ["S", 0.1338, 0.0016, 0.9975], ["S", 0.1317, 0.001, 0.1295], ["Mo", 0.6352, 0.6713, 0.068], ["S", 0.3032, 0.3375, 0.9988], ["S", 0.3, 0.3331, 0.1313], ["Mo", 0.8014, 0.0044, 0.0658], ["S", 0.4695, 0.6696, 0.0004], ["S", 0.4664, 0.6693, 0.134], ["Mo", 0.6353, 0.1693, 0.065], ["S", 0.3028, 0.8361, 0.9983], ["S", 0.3005, 0.837, 0.1321], ["Mo", 0.802, 0.5032, 0.0662], ["S", 0.4686, 0.1695, 0.9983], ["S", 0.4694, 0.1686, 0.1314], ["Mo", 0.9667, 0.8351, 0.0648], ["S", 0.6366, 0.5076, 0.0014], ["S", 0.6345, 0.5019, 0.1338], ["Mo", 0.9674, 0.3367, 0.0646], ["S", 0.6344, 0.0017, 0.9989], ["S", 0.6353, 0.0043, 0.1326], ["Sc", 0.1571, 0.6693, 0.5145], ["Sc", 0.4111, 0.1534, 0.3031], ["O", 0.9501, 0.9678, 0.5842], ["Hf", 0.4059, 0.6213, 0.6071], ["Sc", 0.0981, 0.7878, 0.7874], ["O", 0.7607, 0.3683, 0.3746], ["O", 0.953, 0.5673, 0.4749], ["Sc", 0.4558, 0.2434, 0.5492], ["O", 0.4509, 0.7387, 0.6783], ["Sc", 0.9461, 0.4243, 0.4194], ["O", 0.6382, 0.7392, 0.6091], ["Sc", 0.7816, 0.574, 0.8721], ["Sc", 0.6493, 0.8368, 0.6913], ["Hf", 0.8228, 0.0992, 0.4465], ["O", 0.981, 0.6029, 0.7312], ["Sc", 0.6764, 0.745, 0.385], ["O", 0.2598, 0.4655, 0.238], ["O", 0.8083, 0.0433, 0.6811], ["O", 0.0513, 0.2317, 0.6349], ["O", 0.6608, 0.3662, 0.5912], ["O", 0.5919, 0.3672, 0.4843], ["O", 0.616, 0.264, 0.2821], ["O", 0.6433, 0.4914, 0.6836], ["Sc", 0.278, 0.9412, 0.4309], ["Sc", 0.5954, 0.2158, 0.437], ["O", 0.7443, 0.3175, 0.7374], ["O", 0.3536, 0.4621, 0.4518], ["O", 0.225, 0.442, 0.577], ["O", 0.6608, 0.704, 0.7435], ["O", 0.4359, 0.3778, 0.2839], ["O", 0.478, 0.2605, 0.3798], ["Sc", 0.4974, 0.4758, 0.7418], ["O", 0.8863, 0.7091, 0.6447], ["O", 0.8277, 0.3999, 0.8514], ["O", 0.2145, 0.1573, 0.3304], ["Sc", 0.0892, 0.0303, 0.5151], ["O", 0.4877, 0.7561, 0.3994], ["O", 0.346, 0.6945, 0.3082], ["Sc", 0.5148, 0.8503, 0.4805], ["Sc", 0.4427, 0.5685, 0.2919], ["O", 0.9828, 0.1789, 0.5081], ["O", 0.8289, 0.9697, 0.3751], ["O", 0.6212, 0.7369, 0.4745], ["O", 0.4877, 0.4866, 0.5651], ["Sc", 0.9308, 0.4098, 0.7727], ["Sc", 0.3261, 0.0734, 0.713], ["O", 0.249, 0.4376, 0.3448], ["Sc", 0.0649, 0.4229, 0.6278], ["O", 0.685, 0.0446, 0.2929], ["Sc", 0.3324, 0.3226, 0.385], ["O", 0.2469, 0.7192, 0.7809], ["O", 0.3763, 0.7304, 0.5435], ["O", 0.998, 0.15, 0.2592], ["O", 0.0861, 0.8595, 0.3892], ["O", 0.0828, 0.4053, 0.7205], ["O", 0.4609, 0.2764, 0.7511], ["Sc", 0.9319, 0.7326, 0.4576], ["O", 0.2917, 0.7723, 0.4446], ["O", 0.691, 0.7047, 0.8796], ["O", 0.7938, 0.2694, 0.4769], ["O", 0.5861, 0.3656, 0.8922], ["O", 0.6153, 0.0275, 0.4214], ["O", 0.4031, 0.5571, 0.7912], ["O", 0.949, 0.3745, 0.2637], ["O", 0.8111, 0.6605, 0.3835], ["O", 0.9724, 0.702, 0.8513], ["Sc", 0.5573, 0.5293, 0.4846], ["Sc", 0.5688, 0.7299, 0.8188], ["O", 0.8634, 0.2928, 0.5973], ["O", 0.1365, 0.4881, 0.4674], ["O", 0.7729, 0.6453, 0.5239], ["Sc", 0.6002, 0.2864, 0.6738], ["O", 0.0934, 0.5597, 0.3624], ["Sc", 0.5061, 0.8946, 0.3376], ["Sc", 0.2263, 0.2649, 0.2573], ["Sc", 0.044, 0.0168, 0.3754], ["O", 0.8914, 0.2057, 0.7822], ["Sc", 0.9667, 0.7306, 0.3187], ["Hf", 0.2826, 0.5917, 0.4027], ["O", 0.1733, 0.1593, 0.439], ["O", 0.1273, 0.8566, 0.5028], ["O", 0.5817, 0.1082, 0.8203], ["O", 0.9139, 0.9119, 0.4671], ["Sc", 0.8131, 0.9556, 0.2861], ["Sc", 0.691, 0.1059, 0.7502], ["O", 0.5365, 0.5371, 0.3714], ["O", 0.4608, 0.8033, 0.871], ["Sc", 0.0142, 0.9266, 0.6662], ["Sc", 0.008, 0.19, 0.7211], ["Sc", 0.8271, 0.4119, 0.5417], ["Sc", 0.4212, 0.9098, 0.8064], ["Sc", 0.071, 0.691, 0.6534], ["O", 0.4029, 0.2087, 0.6352], ["Sc", 0.8713, 0.1184, 0.5906], ["O", 0.2106, 0.6202, 0.6507], ["Sc", 0.186, 0.3382, 0.5028], ["O", 0.9587, 0.8949, 0.2971], ["O", 0.287, 0.1193, 0.2299], ["Sc", 0.2607, 0.2813, 0.6332], ["Sc", 0.7706, 0.8316, 0.537], ["Sc", 0.8132, 0.6464, 0.7316], ["O", 0.6305, 0.7689, 0.3001], ["O", 0.1576, 0.1288, 0.7008], ["O", 0.7121, 0.9842, 0.5248], ["O", 0.4249, 0.0874, 0.4879], ["O", 0.1009, 0.6936, 0.2595], ["O", 0.3854, 0.9831, 0.348], ["O", 0.5181, 0.0814, 0.7007], ["O", 0.177, 0.897, 0.6635], ["Sc", 0.6032, 0.2957, 0.8128], ["Sc", 0.6416, 0.4429, 0.3346], ["Hf", 0.1447, 0.5338, 0.281], ["O", 0.9049, 0.239, 0.3802], ["O", 0.9648, 0.8477, 0.7453], ["O", 0.3616, 0.465, 0.6769], ["Hf", 0.7826, 0.2514, 0.3097], ["O", 0.7941, 0.5711, 0.2758], ["Sc", 0.2844, 0.5967, 0.7308], ["O", 0.015, 0.5659, 0.5808], ["O", 0.6888, 0.5148, 0.7971], ["O", 0.2802, 0.9741, 0.7893], ["O", 0.2521, 0.2117, 0.5485], ["Sc", 0.6893, 0.5727, 0.6058], ["O", 0.5888, 0.8939, 0.7696], ["H", 0.7992, 0.5359, 0.2386], ["H", 0.2024, 0.0291, 0.2276], ["H", 0.1715, 0.7703, 0.2373], ["H", 0.9774, 0.2238, 0.2486], ["H", 0.8262, 0.3369, 0.8805], ["H", 0.7245, 0.7711, 0.9109], ["H", 0.3829, 0.7337, 0.8929], ["H", 0.5021, 0.363, 0.9055]]}, "structure_after_r2scan": {"lattice_angstrom": [[11.0, 0.0, 0.0], [-5.5, 9.526, 0.0], [0.0, 0.0, 23.303]], "sites_fractional": [["Mo", 0.0904, 0.6734, 0.0653], ["S", 0.7586, 0.3411, 0.9988], ["S", 0.7565, 0.3392, 0.1331], ["Mo", 0.257, 0.0072, 0.0648], ["S", 0.9214, 0.6713, 0.9983], ["S", 0.9239, 0.6736, 0.1325], ["Mo", 0.0886, 0.1713, 0.0649], ["S", 0.7547, 0.8408, 0.0007], ["S", 0.7588, 0.8425, 0.1341], ["Mo", 0.257, 0.5059, 0.067], ["S", 0.9221, 0.1739, 0.9985], ["S", 0.9236, 0.1746, 0.1323], ["Mo", 0.4237, 0.8401, 0.0659], ["S", 0.092, 0.5069, 0.9989], ["S", 0.091, 0.5083, 0.1332], ["Mo", 0.4239, 0.3388, 0.0657], ["S", 0.0889, 0.0053, 0.9976], ["S", 0.0889, 0.0048, 0.1315], ["Mo", 0.5895, 0.6737, 0.0678], ["S", 0.2569, 0.3399, 0.9989], ["S", 0.2552, 0.3345, 0.1322], ["Mo", 0.7562, 0.0081, 0.0662], ["S", 0.4235, 0.6719, 0.0001], ["S", 0.4225, 0.674, 0.1341], ["Mo", 0.591, 0.1736, 0.0648], ["S", 0.2576, 0.8397, 0.9982], ["S", 0.2567, 0.8417, 0.1322], ["Mo", 0.7561, 0.506, 0.0663], ["S", 0.4241, 0.1737, 0.9977], ["S", 0.4256, 0.1726, 0.1315], ["Mo", 0.9228, 0.8395, 0.0654], ["S", 0.5899, 0.5094, 0.0006], ["S", 0.5893, 0.5051, 0.1341], ["Mo", 0.9244, 0.3413, 0.066], ["S", 0.5899, 0.0058, 0.9983], ["S", 0.5895, 0.0077, 0.133], ["Sc", 0.1701, 0.6664, 0.5138], ["Sc", 0.4135, 0.1482, 0.3009], ["O", 0.9638, 0.967, 0.5843], ["Hf", 0.4192, 0.6203, 0.6074], ["Sc", 0.1167, 0.7891, 0.7867], ["O", 0.7679, 0.3655, 0.3735], ["O", 0.9642, 0.5643, 0.4748], ["Sc", 0.4682, 0.2429, 0.549], ["O", 0.4662, 0.739, 0.6786], ["Sc", 0.9549, 0.4225, 0.4184], ["O", 0.653, 0.7392, 0.6088], ["Sc", 0.8037, 0.5767, 0.8718], ["Sc", 0.6649, 0.8373, 0.6906], ["Hf", 0.8306, 0.0994, 0.4469], ["O", 0.9981, 0.6039, 0.731], ["Sc", 0.6848, 0.7411, 0.3847], ["O", 0.2667, 0.4684, 0.2379], ["O", 0.8253, 0.0442, 0.6815], ["O", 0.0653, 0.2308, 0.6347], ["O", 0.6748, 0.3675, 0.59], ["O", 0.5961, 0.3644, 0.4823], ["O", 0.6208, 0.2574, 0.2807], ["O", 0.66, 0.4909, 0.6836], ["Sc", 0.2883, 0.9377, 0.4304], ["Sc", 0.6033, 0.2144, 0.4356], ["O", 0.761, 0.3193, 0.7379], ["O", 0.3648, 0.4616, 0.4521], ["O", 0.2382, 0.4409, 0.5771], ["O", 0.677, 0.7039, 0.7425], ["O", 0.4429, 0.3733, 0.2803], ["O", 0.4858, 0.257, 0.3772], ["Sc", 0.5144, 0.4773, 0.7415], ["O", 0.9024, 0.71, 0.6446], ["O", 0.8467, 0.4012, 0.852], ["O", 0.2213, 0.156, 0.3325], ["Sc", 0.1043, 0.0272, 0.5162], ["O", 0.4973, 0.7511, 0.3991], ["O", 0.3535, 0.6906, 0.3097], ["Sc", 0.5262, 0.847, 0.4805], ["Sc", 0.4516, 0.566, 0.2921], ["O", 0.9929, 0.1785, 0.5078], ["O", 0.8364, 0.9656, 0.3762], ["O", 0.6353, 0.7369, 0.4738], ["O", 0.5004, 0.4852, 0.5662], ["Sc", 0.9489, 0.4111, 0.7731], ["Sc", 0.3429, 0.0759, 0.7131], ["O", 0.2589, 0.4307, 0.3443], ["Sc", 0.0789, 0.4223, 0.6281], ["O", 0.6941, 0.0416, 0.2935], ["Sc", 0.3409, 0.3178, 0.3874], ["O", 0.2656, 0.7207, 0.7807], ["O", 0.387, 0.7258, 0.5426], ["O", 0.0024, 0.1471, 0.2575], ["O", 0.0959, 0.856, 0.3892], ["O", 0.0992, 0.4057, 0.7206], ["O", 0.4788, 0.2781, 0.7522], ["Sc", 0.9429, 0.7294, 0.4581], ["O", 0.3023, 0.7687, 0.4436], ["O", 0.7156, 0.709, 0.8792], ["O", 0.8017, 0.2675, 0.4764], ["O", 0.6087, 0.3716, 0.8946], ["O", 0.6222, 0.0235, 0.4213], ["O", 0.4239, 0.5612, 0.7919], ["O", 0.9564, 0.374, 0.2635], ["O", 0.8209, 0.6605, 0.384], ["O", 0.9945, 0.7009, 0.8517], ["Sc", 0.5679, 0.5289, 0.4859], ["Sc", 0.591, 0.7339, 0.818], ["O", 0.8766, 0.2918, 0.5979], ["O", 0.1454, 0.4842, 0.4664], ["O", 0.7844, 0.6438, 0.5236], ["Sc", 0.618, 0.287, 0.6733], ["O", 0.1019, 0.5572, 0.3614], ["Sc", 0.5146, 0.8922, 0.3379], ["Sc", 0.2291, 0.2672, 0.2614], ["Sc", 0.0511, 0.0126, 0.3782], ["O", 0.9089, 0.2082, 0.7827], ["Sc", 0.9746, 0.7291, 0.3198], ["Hf", 0.2921, 0.5872, 0.4018], ["O", 0.1852, 0.156, 0.4408], ["O", 0.1398, 0.8531, 0.5027], ["O", 0.6011, 0.1107, 0.8208], ["O", 0.93, 0.9114, 0.4675], ["Sc", 0.8214, 0.9531, 0.2872], ["Sc", 0.7095, 0.1076, 0.7504], ["O", 0.544, 0.5332, 0.3687], ["O", 0.4784, 0.8039, 0.8704], ["Sc", 0.0296, 0.926, 0.6667], ["Sc", 0.0241, 0.19, 0.7208], ["Sc", 0.8424, 0.4111, 0.5421], ["Sc", 0.4397, 0.9124, 0.8055], ["Sc", 0.0873, 0.691, 0.6534], ["O", 0.4195, 0.2106, 0.6359], ["Sc", 0.8846, 0.1173, 0.5908], ["O", 0.2262, 0.6192, 0.6505], ["Sc", 0.1959, 0.336, 0.5031], ["O", 0.9693, 0.8949, 0.2978], ["O", 0.267, 0.103, 0.232], ["Sc", 0.2754, 0.2814, 0.6333], ["Sc", 0.7847, 0.8317, 0.5367], ["Sc", 0.83, 0.6463, 0.7313], ["O", 0.6387, 0.7667, 0.2995], ["O", 0.1742, 0.1298, 0.7007], ["O", 0.7236, 0.9824, 0.5246], ["O", 0.4338, 0.0864, 0.487], ["O", 0.1076, 0.6956, 0.2583], ["O", 0.3952, 0.9823, 0.3476], ["O", 0.5351, 0.0826, 0.7013], ["O", 0.1929, 0.8967, 0.6652], ["Sc", 0.6216, 0.298, 0.8128], ["Sc", 0.6461, 0.4365, 0.3322], ["Hf", 0.1521, 0.5378, 0.2797], ["O", 0.9127, 0.2362, 0.3795], ["O", 0.9803, 0.848, 0.7455], ["O", 0.3766, 0.4656, 0.6773], ["Hf", 0.7901, 0.2485, 0.3091], ["O", 0.8026, 0.5678, 0.2755], ["Sc", 0.3009, 0.5962, 0.7308], ["O", 0.0295, 0.5643, 0.5808], ["O", 0.7074, 0.5169, 0.7974], ["O", 0.2978, 0.9754, 0.7892], ["O", 0.2652, 0.2107, 0.5492], ["Sc", 0.7045, 0.5734, 0.6061], ["O", 0.608, 0.8961, 0.769], ["H", 0.8132, 0.531, 0.2396], ["H", 0.176, 0.0234, 0.2419], ["H", 0.1609, 0.7674, 0.2304], ["H", 0.9816, 0.2211, 0.2476], ["H", 0.8365, 0.3301, 0.8789], ["H", 0.7529, 0.7817, 0.9081], ["H", 0.3959, 0.7257, 0.8866], ["H", 0.5268, 0.3795, 0.9019]]}, "definitions": "The barrier for holes is the channel's valence edge less the insulator's, and that for electrons is the insulator's conduction edge less the channel's. By our own rule, the glass's valence edge passes over one filled level for every 20 anions, which in oxides usually puts it 0.2 to 0.7 eV under the highest, and with nitrogen can put it further. Its conduction edge passes over up to as many empty levels that are spread over fewer than ten atoms.", "run_times": ["r²SCAN and HSE06 on the channel in our DFT code, 2 runs (3 to 12 atoms): 8 to 30 s each on 16 vCPUs (AMD EPYC, Intel Xeon).", "melt, quench and vibrations of the glass with PET-MAD, 6 runs (102 atoms): 848 to 882 s each on 4 vCPUs (Intel Xeon).", "r²SCAN relaxation of the glass in our DFT code, 6 runs (102 atoms): 96 to 300 s each on 16 vCPUs (AMD EPYC, Intel Xeon).", "levels of the glass in our DFT code, once with HSE06 and twice with dielectric-dependent PBE0, 6 runs (102 atoms): 408 to 604 s each on 16 vCPUs (AMD EPYC, Intel Xeon).", "melt and quench of the film with PET-MAD, 16 runs (132 atoms): 2,021 to 2,594 s each on 4 vCPUs (AMD EPYC).", "relaxation of the sheet on the film with PET-MAD and D3, 16 runs (168 atoms): 514 to 681 s each on 4 vCPUs (AMD EPYC).", "r²SCAN+rVV10 relaxation of the stack in our DFT code, 16 runs (168 atoms): 72 to 140 s each on 16 vCPUs (AMD EPYC, Intel Xeon)."]}